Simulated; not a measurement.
{"formula": "AlAs", "space_group": "P6_3mc", "property": "phonon spectrum", "method": {"name": "harmonic phonons by finite displacements in r²SCAN", "program": "The DFT code for the forces and phonopy 4.13 for the interpolation, with our own scripts for the force constants and sums", "known_error": "In our tests of r²SCAN on insulators without moments, the highest optical frequency at Γ, without any longitudinal shift, was typically 1.3% from the measured one (91 crystals) and the entropy at 298 K 1.2% (62), with nine in ten within about 6 and 4%, but one soft polar mode was 30% too low."}, "notes": ["The force constants are from frozen waves at 8 distinct wavevectors, on a superlattice that is at least 13 Å across.", "The LO–TO splitting is from Born charges and ε∞ found by perturbation theory with r²SCAN.", "The optical frequencies at Γ are without the shift of the longitudinal modes.", "The sums over the modes are given whether or not the crystal survives to each temperature, and leave out anharmonicity and thermal expansion.", "An instability between the calculated wavevectors could be missed, as could a weak one to a uniform strain.", "The Debye temperature is that of a Debye spectrum with the same mean frequency, and can lie far from the usual one, which rests on the sound waves.", "The dispersion's lines are in the reciprocal axes of the conventional cell, and run from Γ up to the wave that doubles the primitive cell. A point with * is interpolated, which is least sure for the lowest branches, and can make a real mode imaginary. At ζ = 0 the longitudinal modes have their shift for that direction.", "The remaining notes are on the crystal's structure and ground state.", "The gap in r²SCAN is typically 20 to 30% too narrow, by our tests."], "structure": {"cell": {"a": 4.007, "c": 6.586}, "sites": [["Al", "2b", "1/3", "2/3", 0], ["As", "2b", "1/3", "2/3", 0.3744]], "relaxed_in": "r²SCAN", "starting_structure": "a calculated one from the Alexandria database"}, "values": {"has_imaginary_modes": false, "highest_frequency_cm-1": 398, "optical_frequencies_at_gamma_cm-1": [77, 77, 217, 344, 344, 354, 356, 356, 366], "highest_longitudinal_frequency_at_gamma_cm-1": 398, "frequencies_at_zone_boundary_cm-1": {"A": [63, 63, 63, 63, 151, 151, 349, 349, 349, 349, 384, 384], "M": [77, 104, 117, 140, 187, 206, 328, 333, 342, 346, 354, 372], "L": [97, 97, 101, 101, 213, 213, 331, 331, 334, 334, 384, 384]}, "dispersion_cm-1": {"(ζ, 0, 0)": {"ζ = 0": [0, 0, 0, 77, 77, 217, 344, 344, 354, 356, 366, 396], "ζ = 1/8*": [36, 37, 72, 84, 104, 211, 339, 345, 351, 355, 357, 394], "ζ = 1/4": [63, 72, 98, 130, 142, 201, 333, 334, 342, 348, 355, 389], "ζ = 3/8*": [75, 102, 105, 145, 172, 204, 329, 331, 338, 346, 355, 380], "ζ = 1/2": [77, 104, 117, 140, 187, 206, 328, 333, 342, 346, 354, 372]}, "(ζ, ζ, 0)": {"ζ = 0": [0, 0, 0, 77, 77, 217, 344, 344, 354, 356, 366, 396], "ζ = 1/6*": [81, 88, 114, 139, 139, 198, 331, 332, 344, 345, 356, 377], "ζ = 1/4": [112, 117, 137, 142, 170, 196, 330, 332, 337, 339, 353, 353], "ζ = 1/3*": [130, 133, 133, 148, 186, 186, 332, 333, 333, 336, 336, 352], "ζ = 1/2": [77, 104, 117, 140, 187, 206, 328, 333, 342, 346, 354, 372]}, "(0, 0, ζ)": {"ζ = 0": [0, 0, 0, 77, 77, 217, 344, 344, 356, 356, 366, 398], "ζ = 1/8*": [19, 19, 42, 76, 76, 212, 344, 344, 356, 356, 368, 397], "ζ = 1/4*": [37, 37, 74, 74, 82, 199, 345, 345, 354, 354, 372, 394], "ζ = 3/8*": [51, 51, 70, 70, 119, 178, 347, 347, 352, 352, 378, 390], "ζ = 1/2": [63, 63, 63, 63, 151, 151, 349, 349, 349, 349, 384, 384]}}, "density_of_states": {"bin_width_cm-1": 20, "percent_of_modes": [0, 0, 1, 3, 10, 11, 8, 3, 2, 7, 5, 0, 0, 0, 0, 0, 22, 17, 8, 4]}, "mean_frequency_cm-1": 239, "mean_frequency_by_element_cm-1": {"Al": 302, "As": 176}, "debye_temperature_of_the_mean_frequency_K": 459, "widest_gap_cm-1": 111, "branch_groups": [{"branches": 6, "range_cm-1": [0, 217], "kinetic_energy_percent": {"As": 80, "Al": 20}}, {"branches": 6, "range_cm-1": [328, 398], "kinetic_energy_percent": {"Al": 80, "As": 20}}], "zero_point_energy_meV_per_atom": 44.5, "vibrational_free_energy_meV_per_atom": {"50 K": 44, "100 K": 42, "200 K": 28, "298 K": 5, "600 K": -107, "1000 K": -312}, "vibrational_entropy_J_per_K_mol_atoms": {"50 K": 2.2, "100 K": 7.7, "200 K": 18.4, "298 K": 26.7, "600 K": 42.9, "1000 K": 55.4}, "isochoric_heat_capacity_J_per_K_mol_atoms": {"50 K": 4.9, "100 K": 11.4, "200 K": 19.1, "298 K": 21.9, "600 K": 24.1, "1000 K": 24.6}, "isochoric_specific_heat_at_298_K_J_per_g_K": 0.431, "mean_on_site_force_constant_N_per_m": {"Al": 160, "As": 176}, "rms_displacement_along_one_axis_at_298_K_Å": {"Al": 0.09, "As": 0.084}, "rms_displacement_along_one_axis_at_0_K_Å": {"Al": 0.052, "As": 0.041}, "rms_displacement_by_axis_at_298_K_Å": {"Al": {"c": 0.089, "perpendicular to c": 0.09}, "As": {"c": 0.082, "perpendicular to c": 0.085}}}, "measured": ["Measured on AlAs (F-43m): Debye temperature 416 K (single crystal).", "Measured on AlAs (cubic, F-43m): Debye temperature 417 K (300 K).", "Measured on AlAs (zincblende, F-43m): heat capacity 45.8 J/(mol K), or 22.9 J/(K·mol of atoms) (single crystal).", "Measured on AlAs (F-43m): heat capacity 45.8 J/(mol K), or 22.9 J/(K·mol of atoms) (298.15 K).", "Measured on AlAs (cubic, F-43m): heat capacity 45.8 J/(mol K) (300 K).", "Measured on AlAs (zinc blende, F-43m): highest zone-centre phonon 363 cm⁻¹ (Raman).", "Measured on AlAs (cubic, F-43m): standard entropy 60.2 J/(mol K) (298 K).", "Measured on AlAs (F-43m): standard entropy 30.12 J/(K·mol of atoms) (298.15 K).", "Measured on AlAs (F-43m): zone-centre LO phonon 50 meV (298 K).", "Measured on AlAs (F-43m): zone-centre LO phonon 404.1 cm⁻¹ (Raman).", "Measured on AlAs (F-43m): zone-centre LO phonon 50 meV, or 403 cm⁻¹ (298 K)."], "ground_state": {"method": "r²SCAN", "program": "dft", "energy_above_hull_meV_per_atom": 6, "magnetic_order": "none"}, "notes_on_the_results": {"notes": ["The zone's boundary is listed only where a wave doubles the cell. The softest mode there has 75% of its kinetic energy on As and 25% on Al, and moves the atoms mostly perpendicular to c.", "The remaining notes are on the crystal's structure and ground state.", "The crystal lies 6 meV per atom above another structure of this formula, a measured one (COD 1540257) in space group F-43m."]}, "run_times": {"this_property": ["r²SCAN single point, 15 runs: from 9 s (4 atoms, 384 k-points) to 46 s (8 atoms, 192 k-points) on 4 vCPUs (AMD EPYC), summing to 7.3 min.", "r²SCAN single point, 14 runs (16 atoms, 96 k-points): 16 to 26 s each on 16 vCPUs (AMD EPYC), summing to 4.6 min.", "r²SCAN DFPT permittivity and Born charges with their ground state (4 atoms, 196 k-points, 600-point k-mesh for the density and further k-points of its own for the field's response): 40 s on 4 vCPUs (AMD EPYC).", "phonopy, phonon spectrum and thermal properties from given force constants (4 atoms): 2 s on 4 vCPUs (AMD EPYC).", "phonopy, phonon density of states from given force constants (4 atoms): 2 s on 4 vCPUs (AMD EPYC).", "phonopy, phonon dispersion from given force constants (4 atoms): 2 s on 4 vCPUs (AMD EPYC).", "Together these used 1.8 vCPU-hours."]}}